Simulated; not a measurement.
{"formula": "Sr4Ca3MnO8", "space_group": "R-3m", "property": "altermagnetism and spin splitting", "method": {"name": "r²SCAN+U (U = 1.7 eV on Mn)", "program": "dft", "known_error": "Its classing of a given order agreed with a second analysis for all 137 antiferromagnets in our tests, so it is as sure as the calculated order and structure."}, "notes": ["These values belong to the calculated collinear order, which may well not be the real one, and another order would have others.", "The remaining notes are on the crystal's structure and ground state.", "In our tests on oxides of divalent Mn or Ni, the gap in r²SCAN with a U was mostly too narrow, by up to 1.8 eV.", "r²SCAN+U can choose the wrong magnetic order, or give one to a crystal that really has none."], "caution": "The crystal's structure or ground state is in some doubt; see the notes after the results.", "structure": {"cell": {"a": 6.975, "c": 17.125}, "sites": [["Sr", "3a", 0, 0, 0], ["Sr", "9e", 0.5, 0, 0], ["Ca", "9d", 0.5, 0, 0.5], ["Mn", "3b", 0, 0, 0.5], ["O", "6c", 0, 0, 0.2449], ["O", "18h", 0.1648, 0.8352, 0.5774]], "relaxed_in": "r²SCAN+U (U = 1.7 eV on Mn)", "starting_structure": "a calculated one from the Alexandria database"}, "values": {"is_altermagnet": false, "largest_spin_moment_within_a_sphere_μB": 4.43}, "ground_state": {"method": "r²SCAN+U", "program": "dft", "energy_above_hull_meV_per_atom": 62, "magnetic_order": "antiferromagnetic", "kind_of_order_is_decided_in_this_method": false}, "notes_on_the_results": {"notes": ["In the calculated order, spins are opposed in 2/3 of the Mn–Mn pairs at 6.98 Å and in none at 9.87 Å. The real crystal's pattern can be another.", "It isn't an altermagnet, since a translation takes one spin's atoms to the other's, which makes the two spins' bands the same at every k-point. None of the orders that were searched is one.", "The remaining notes are on the crystal's structure and ground state.", "The magnetic order is undecided, since the lowest states are too close to rank with confidence.", "The gap depends on the order: in r²SCAN+U and on the same k-points, another state, with a net moment of 5.0 μB per formula unit, has a gap that is 0.13 eV narrower."]}}